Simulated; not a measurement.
{"formula": "Rb2CeU2S6", "space_group": "C2/m", "property": "electric field gradients and quadrupole couplings", "method": {"name": "r²SCAN+rVV10", "program": "dft", "known_error": "In our tests on 74 crystals, none a known magnet or with a U, 83 quadrupole couplings lay typically 10% from the measured ones, but small ones can be far off, and in four salts with nearly degenerate d orbitals Fe's Mössbauer splittings were mostly 1.6 to 3 times too large."}, "notes": ["The gradients are for atoms at rest. Vzz is the tensor's principal value of largest size. A coupling is the size of eQVzz/h, for the isotope's tabulated quadrupole moment Q (Stone, IAEA, INDC(NDS)-0833, 2021). A site's number counts its element's sites in the structure's order.", "Spin–orbit coupling is left out, which can move the gradients at and beside Ce and U. In our tests it moved some heavy elements' by next to nothing, and Bi's in Bi₂Se₃ by over half.", "The remaining notes are on the crystal's structure and ground state.", "r²SCAN leaves the 4f electron of trivalent Ce at the Fermi level, which can make an insulator a metal. A partly filled 4f shell has several states in r²SCAN, and a calculation can end in one that is up to 0.1 eV per atom above the lowest.", "A partly filled 5f shell has several states in r²SCAN, and a calculation can end in one that is up to 0.1 eV per atom above the lowest, with another gap and another ranking of the magnetic orders.", "The ground state's moments on uranium are the spins alone, without the orbital moments that spin–orbit coupling brings. The real moments on uranium, and their order, may be quite different, or they may vanish.", "r²SCAN puts the filled 5f levels of uranium too high and the empty ones too low, which can close a gap, and then makes its magnetic order unreliable.", "r²SCAN+rVV10 can give a metal moments that are too large, or that the real one lacks, and can choose the wrong order."], "caution": "Some of these results are doubtful; see the notes after them.", "structure": {"cell": {"a": 7.133, "b": 12.469, "c": 8.038, "beta": 106.86}, "sites": [["Rb", "4g", 0, 0.1647, 0], ["Ce", "2c", 0, 0, 0.5], ["U", "4h", 0, 0.3344, 0.5], ["S", "4i", 0.2784, 0, 0.3078], ["S", "8j", 0.2331, 0.1726, 0.6898]], "relaxed_in": "r²SCAN+rVV10", "starting_structure": "a calculated one from the Alexandria database"}, "values": {"sites": {"Rb": {"Vzz_1e21_V_per_m2": -4.66, "asymmetry": 0.1, "Vzz_axis": "at 43° to its shortest bond (to S)", "isotope": "87Rb", "quadrupole_coupling_size_MHz": 15.0, "highest_NQR_line_MHz": 7.53}, "Ce": {"Vzz_1e21_V_per_m2": null}, "U": {"Vzz_1e21_V_per_m2": null}, "S1": {"Vzz_1e21_V_per_m2": 0.73, "asymmetry": 0.25, "isotope": "33S", "quadrupole_coupling_size_MHz": 1.23, "highest_NQR_line_MHz": 0.621}, "S2": {"Vzz_1e21_V_per_m2": -0.67, "asymmetry": 0.71, "isotope": "33S", "quadrupole_coupling_size_MHz": 1.12, "highest_NQR_line_MHz": 0.606}}}, "ground_state": {"method": "r²SCAN+rVV10", "program": "dft", "energy_above_hull_meV_per_atom": 22, "magnetic_order": "ferromagnetic", "kind_of_order_is_decided_in_this_method": false}, "notes_on_the_results": {"notes": ["In 10²¹ V/m², Vzz comes out as +7.03 (asymmetry 0.29) at Ce and +14.5 (asymmetry 0.11) at U. That isn't given as a value, since the f shell may be partly filled, and this calculation can't be relied on for which of its orbitals are filled.", "At S1 and S2, a coarser mesh of k-points may change the gradient by up to a quarter, or by 0.04 × 10²¹ V/m² where it is small.", "The gradients are those of the magnetic state, whose order, uneven filling of the orbitals or slight distortion can give a site a gradient or an asymmetry that the structure's symmetry forbids. Where it makes a site's atoms differ, the largest is given. Vzz runs from −0.67 to +0.55 at S2. An NQR line leaves out the hyperfine field of that order, which would split it.", "The remaining notes are on the crystal's structure and ground state.", "The magnetic order is undecided, since the lowest states are too close to rank with confidence.", "A distortion to a lower symmetry strains the crystal by up to 0.4% and shifts atoms by up to 0.02 Å, which is averaged out in the structure that is given."]}, "run_times": {"this_property": ["r²SCAN+rVV10 single point with electric field gradients, with its SCF unconverged, 4 runs (22 atoms, spin-polarised): from 30 min (144 k-points) to 87 min (336 k-points) on 16 vCPUs (Intel Xeon), summing to 3.1 h.", "r²SCAN+rVV10 single point with electric field gradients, 2 runs (22 atoms, spin-polarised): 54 min (144 k-points) and 1.8 h (336 k-points) on 32 vCPUs (Intel Xeon).", "Together these used 137 vCPU-hours."]}}